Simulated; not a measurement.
{"formula": "Zn3P2S8", "space_group": "P-4n2", "property": "an insulator's gap by self-consistent GW, with excitons in the screening", "method": {"name": "QSGW with the vertex, starting from the crystal as relaxed in r²SCAN", "program": "VASP 6.6.1; our DFT code", "as_run": ["QSGW with the vertex, by VASP on top of our DFT code's G₀W₀, on the structure that r²SCAN relaxed in our DFT code, without spin–orbit coupling or phonons. Starting from HSE06, the levels and orbitals are iterated in both G and the screening, first plainly and then with the attraction between electrons and holes in the screening."], "by_quantity": ["band gap, least direct gap: QSGW with the vertex"], "in_general": "Quasiparticle self-consistent GW, with a vertex that adds the attraction between electrons and holes to its screening, and so removes most of plain QSGW's excess. A like method missed measured gaps by 0.3 eV on average over 101 crystals (Großmann and colleagues, 2025). Spin–orbit coupling and phonons, which both narrow gaps, are left out. Our DFT code calculates the first step and VASP the further cycles. Our own scripts extrapolate the first step in plane waves and k-points, add the cycles' change, corrected for their coarse mesh, and interpolate onto denser bands.", "caveats": ["The vertex's step is from 2 k-points, with 94 filled bands and 53 empty ones. The numerical error is about ±0.32 eV, its largest part from the vertex's bands and cycles."]}, "notes": ["QSGW with the vertex, by VASP on top of our DFT code's G₀W₀, on the structure that r²SCAN relaxed in our DFT code, without spin–orbit coupling or phonons. Starting from HSE06, the levels and orbitals are iterated in both G and the screening, first plainly and then with the attraction between electrons and holes in the screening.", "The attraction between electrons and holes makes the electrons screen more strongly, and that is what narrows the gap."], "structure": {"cell": {"a": 7.833, "c": 9.096}, "sites": [["Zn", "2a", 0, 0, 0], ["Zn", "4h", 0, 0.5, 0.0154], ["P", "4f", 0.2423, 0.2577, 0.25], ["S", "8i", 0.0235, 0.7485, 0.8622], ["S", "8i", 0.0312, 0.237, 0.3749]], "relaxed_in": "r²SCAN", "starting_structure": "a measured one from the Crystallography Open Database"}, "values": {"band_gap_by_QSGW_with_the_vertex_in_eV": 4.39, "least_direct_gap_by_QSGW_with_the_vertex_in_eV": 4.39}, "notes_on_the_results": {"notes": ["Band gap by QSGW with the vertex: 4.39 eV, direct, at Γ.", "Between the two edge states HSE06 gives a gap of 3.46 eV, one step of GW from it gives 4.38, QSGW gives 4.70 and QSGW with the vertex gives 4.39."], "on_the_method": {"uncertainty_of_the_calculation": {"band gap": "0.32 eV"}}}, "run_times": {"this_calculation": ["Our DFT code, G₀W₀@HSE06 quasiparticle energies with their ground state (26 atoms, 4 k-points, 1,361 bands, 100 eV screening cutoff): 2.1 min on 4 vCPUs (AMD EPYC).", "Our DFT code, G₀W₀@HSE06 quasiparticle energies with their ground state (26 atoms, 8 k-points, 1,361 bands, 100 eV screening cutoff): 81 s on 16 vCPUs (AMD EPYC).", "Our DFT code, G₀W₀@r²SCAN quasiparticle energies with their ground state, 2 runs (26 atoms, 1 k-point): 18 s (1,361 bands, 100 eV screening cutoff) and 29 s (1,482 bands, 105 eV screening cutoff) on 4 vCPUs (AMD EPYC).", "Our DFT code, G₀W₀@r²SCAN quasiparticle energies with their ground state (26 atoms, 1 k-point, 2,804 bands, 165 eV screening cutoff): 25 s on 16 vCPUs (AMD EPYC).", "Our DFT code, G₀W₀@r²SCAN quasiparticle energies with their ground state (26 atoms, 1 k-point, 5,431 bands, 260 eV screening cutoff): 1.7 min on 60 vCPUs (AMD EPYC).", "Our DFT code, r²SCAN single point with band energies (26 atoms, 3×3×3 k-mesh, bands at 1 k-point): 12 s on 4 vCPUs (AMD EPYC)."]}}